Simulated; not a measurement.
{"material": "Sr₀.₅Pb₀.₅TiO₃/KNb₀.₇₅Sb₀.₂₅O₃ on SrTiO₃(001)", "family": "junctions of perovskite oxides", "design": {"substrate": "SrTiO3", "face": "001", "first": "Sr0.5Pb0.5TiO3", "second": "KNb0.75Sb0.25O3"}, "junction": "Sr₀.₅Pb₀.₅TiO₃/KNb₀.₇₅Sb₀.₂₅O₃ on SrTiO₃(001)", "structure": "perovskite", "substrate": "SrTiO₃", "face": "(001)", "method": {"program": "dft", "version": "0.2.0 for most permittivities and relaxations of superlattices", "settings": "PAW at 520 eV. Each layer is relaxed in r²SCAN as a strained bulk crystal. Its band edges are those of a dielectric-dependent hybrid, which is PBE0 with its share of exact exchange set once to the inverse of the layer's electronic permittivity in r²SCAN. r²SCAN adds the shifts from a finer k-mesh and from spin–orbit coupling. The potentials at the atoms of an r²SCAN superlattice line up the two layers, whose middles are held while the interfaces relax, and the barriers are the mean of its two interfaces'."}, "check_against_measurements": {"summary": "The barrier for holes was compared with five measured junctions (Schafranek et al., 2011; Treske et al., 2015; Baniecki et al., 2017; Kim et al., 2019; Hoffmann et al., 2026), which are too few for a verdict. Two of the five are photoemission values that their authors think 0.3 and 0.4 eV too small, and two more junctions were left out since laboratories disagree. Its mean error was 0.58 eV in a value, more than the measured values' mean size of 0.34 eV, and 0.43 eV in a change between two junctions, which beats predicting no change (0.73 eV) only through one of the five. Two barriers calculated as 1.1 eV were measured as 0.16 and 0.30 eV, and one calculated as −0.54 eV as 0.15 eV. HSE06, which hadn't been chosen beforehand, did better on the same five, with 0.37 eV in a value and 0.16 eV in a change. The barrier for electrons did worse than predicting no change, with a mean error of 1.2 eV on six junctions, whose values were derived from valence offsets and gaps, or from tunnelling fits that their authors call underestimates (Kim et al., 2017 and 2019; Cho et al., 2021). Alloys and the gaps are unchecked.", "properties": {"barrier for holes": {"bar": "missed, with too few cases, an error in a change of 0.43 eV, against a bar of 0.35 and 0.73 for predicting no change, and an error in a value of 0.58 eV, against a bar of 0.17", "least_change_taken_as_resolved": "0.75 eV"}}, "failed": {"barrier for electrons": "an error in a change of 0.83 eV, against a bar of 0.13 and 0.27 for predicting no change"}}, "warnings": "An alloy is one small ordered cell, the interfaces are undoped, and the atoms don't vibrate. Whether a layer could be grown, or would relax its strain, separate or take another structure, is untested. Each bulk layer keeps a centre of inversion, so a ferroelectric is calculated unpolarised. The superlattice's free planes can polarise. In five junctions with a titanate, barring their moves in the plane changed the r²SCAN line-up by up to 0.05 eV. Relaxed in the DFT code's r²SCAN, eleven alloys' lattice constants lay from 0.1% below to 0.8% above the interpolated ones, so an alloy's strains can be out by that much. Two B cations in equal amounts are in rock-salt order, whose gap may be far from a random alloy's. The layers share an AO plane at one interface and a BO₂ plane at the other, and the barriers are the mean of the two. Those planes leave no charge even where the cations' valences differ, so any electron gas is left out.", "definitions": "The barrier for electrons is the second layer's conduction edge less the first's, and that for holes is the first's valence edge less the second's. Of the four methods, the last is the result, and the only one that the check against measurements speaks of. The substrate only sets the lattice in the plane. Strain is positive under tension, against a lattice that in an alloy is interpolated linearly between calculated ones.", "barriers_from_the_first_layer_into_the_second_eV": {"r²SCAN": {"electrons": -0.618, "holes": 0.939}, "HSE06": {"electrons": -0.855, "holes": 1.283}, "dielectric-dependent hybrid": {"electrons": -0.649, "holes": 1.427}, "that hybrid with spin–orbit coupling": {"electrons": -0.627, "holes": 1.431}}, "calculated_alignment": "staggered (type II)", "layers": [{"material": "Sr₀.₅Pb₀.₅TiO₃", "is_an_ordered_model_of_an_alloy": true, "strains_along_the_cell_vectors_in_the_plane_percent": [-0.36, -0.36], "principal_strains_in_the_plane_percent": [-0.36, -0.36], "strain_along_the_growth_percent": 0.46, "mean_bonds_A": {"Ti–O": 1.961}, "mean_B_O_B_angles_degrees": {"in the plane": 172.2, "across the plane": 179.9}, "electronic_permittivity_r2scan": 6.53, "share_of_exact_exchange": 0.153, "orbitals_of_the_edges_r2scan": {"valence": {"O 2p": 0.734, "Pb 6s": 0.264}, "conduction": {"Ti 3d": 0.994}}, "gap_eV": {"r²SCAN": 1.791, "HSE06": 2.598, "dielectric-dependent hybrid": 2.571, "that hybrid with spin–orbit coupling": 2.535}, "structure_before_relaxing_A": {"symbols": ["O", "O", "O", "O", "O", "O", "O", "O", "O", "O", "O", "O", "Ti", "Ti", "Ti", "Ti", "Sr", "Pb", "Sr", "Pb"], "cell": [[5.524, 0.0, 0.0], [0.0, 5.524, 0.0], [0.0, 0.0, 7.857019]], "positions": [[1.2429, 1.5191, -0.196435], [4.0049, 1.2429, 0.196435], [1.5191, 4.2811, -0.196435], [4.2811, 4.0049, 0.196435], [0.276186, 0.0, 1.964255], [2.485814, 2.762, 1.964255], [1.5191, 1.2429, 4.124945], [4.2811, 1.5191, 3.732074], [1.2429, 4.0049, 4.124945], [4.0049, 4.2811, 3.732074], [-0.276186, 0.0, 5.892764], [3.038186, 2.762, 5.892764], [0.0, 0.0, 0.0], [2.762, 2.762, 0.0], [0.0, 0.0, 3.928509], [2.762, 2.762, 3.928509], [2.762, 0.0, 1.964255], [0.0, 2.762, 1.964255], [2.762, 0.0, 5.892764], [0.0, 2.762, 5.892764]]}, "structure_after_relaxing_A": {"symbols": ["O", "O", "O", "O", "O", "O", "O", "O", "O", "O", "O", "O", "Ti", "Ti", "Ti", "Ti", "Sr", "Pb", "Sr", "Pb"], "cell": [[5.524, 0.0, 0.0], [0.0, 5.524, 0.0], [0.0, -0.000432, 7.875706]], "positions": [[1.302076, 1.459472, 7.873967], [4.034613, 1.272602, 0.001596], [1.489387, 4.250966, 7.87411], [4.221924, 4.064096, 0.00174], [0.002323, -0.000108, 1.968927], [2.759431, 2.761892, 1.968927], [1.489387, 1.272387, 3.93945], [4.221924, 1.459688, 3.936113], [1.302076, 4.06388, 3.939593], [4.034613, 4.251182, 3.936257], [5.521677, -0.000324, 5.90678], [2.764569, 2.761676, 5.90678], [-0.0, 0.0, 0.0], [2.762, 2.762, -0.0], [-0.0, -0.000216, 3.937853], [2.762, 2.761784, 3.937853], [2.762085, -0.000108, 1.968927], [0.00027, 2.761892, 1.968927], [2.761915, -0.000324, 5.90678], [-0.00027, 2.761676, 5.90678]]}}, {"material": "KNb₀.₇₅Sb₀.₂₅O₃", "is_an_ordered_model_of_an_alloy": true, "strains_along_the_cell_vectors_in_the_plane_percent": [-2.06, -2.06], "principal_strains_in_the_plane_percent": [-2.06, -2.06], "strain_along_the_growth_percent": 0.79, "mean_bonds_A": {"Nb–O": 1.972, "Sb–O": 1.971}, "mean_B_O_B_angles_degrees": {"in the plane": 179.9, "across the plane": 180.0}, "electronic_permittivity_r2scan": 4.97, "share_of_exact_exchange": 0.201, "orbitals_of_the_edges_r2scan": {"valence": {"O 2p": 0.999}, "conduction": {"Nb 4d": 1.0}}, "gap_eV": {"r²SCAN": 2.113, "HSE06": 3.026, "dielectric-dependent hybrid": 3.348, "that hybrid with spin–orbit coupling": 3.339}, "structure_before_relaxing_A": {"symbols": ["O", "O", "O", "O", "O", "O", "O", "O", "O", "O", "O", "O", "Nb", "Nb", "Nb", "Sb", "K", "K", "K", "K"], "cell": [[5.524, 0.0, 0.0], [0.0, 5.524, 0.0], [0.0, 0.0, 8.076076]], "positions": [[1.2429, 1.5191, -0.201906], [4.0049, 1.2429, 0.201906], [1.5191, 4.2811, -0.201906], [4.2811, 4.0049, 0.201906], [0.276194, 0.0, 2.019019], [2.485806, 2.762, 2.019019], [1.2429, 1.5191, 4.239944], [4.0049, 1.2429, 3.836132], [1.5191, 4.2811, 4.239944], [4.2811, 4.0049, 3.836132], [-0.276194, 0.0, 6.057057], [3.038194, 2.762, 6.057057], [0.0, 0.0, 0.0], [2.762, 2.762, 0.0], [0.0, 0.0, 4.038038], [2.762, 2.762, 4.038038], [2.762, 0.0, 2.019019], [0.0, 2.762, 2.019019], [2.762, 0.0, 6.057057], [0.0, 2.762, 6.057057]]}, "structure_after_relaxing_A": {"symbols": ["O", "O", "O", "O", "O", "O", "O", "O", "O", "O", "O", "O", "Nb", "Nb", "Nb", "Sb", "K", "K", "K", "K"], "cell": [[5.524, 0.0, 0.0], [0.0, 5.524, 0.0], [3e-06, 0.00018, 8.038849]], "positions": [[1.380288, 1.382622, 8.038934], [4.141558, 1.380292, -0.000123], [1.382445, 4.143888, 8.038971], [4.143715, 4.141558, -8.6e-05], [-0.000121, -6e-06, 2.009444], [2.762171, 2.762052, 2.010572], [1.382253, 1.382103, 4.019332], [4.141986, 1.38234, 4.019534], [1.382017, 4.14184, 4.019314], [4.141751, 4.142077, 4.019516], [5.524124, 0.000186, 6.029404], [2.761832, 2.762128, 6.028277], [-0.0, 0.0, 0.0], [2.762, 2.762, 0.0], [2e-06, 9e-05, 4.019424], [2.762002, 2.76209, 4.019424], [2.762002, 8.7e-05, 2.00522], [1.9e-05, 2.762016, 2.005229], [2.762002, 9.3e-05, 6.033628], [-1.5e-05, 2.762164, 6.033619]]}}], "superlattice": {"thicknesses_A": {"KNb₀.₇₅Sb₀.₂₅O₃": 22.1, "Sr₀.₅Pb₀.₅TiO₃": 25.6}, "atoms_held": [1, 3, 6, 8, 11, 14, 17, 20, 23, 26, 29, 31, 34, 36, 39, 42, 45, 48, 51, 53, 56, 59, 63, 66, 70, 73, 76, 79, 82, 85, 89, 92, 95, 98, 102, 105, 108, 111, 115, 118], "structure_before_relaxing_A": {"symbols": ["O", "O", "O", "O", "O", "O", "O", "O", "O", "O", "O", "O", "O", "O", "O", "O", "O", "O", "O", "O", "O", "O", "O", "O", "O", "O", "O", "O", "O", "O", "O", "O", "O", "Nb", "Nb", "Nb", "Nb", "Nb", "Nb", "Nb", "Nb", "Sb", "Sb", "Sb", "K", "K", "K", "K", "K", "K", "K", "K", "K", "K", "K", "O", "O", "O", "O", "O", "O", "O", "O", "O", "O", "O", "O", "O", "O", "O", "O", "O", "O", "O", "O", "O", "O", "O", "O", "O", "O", "O", "O", "O", "O", "O", "O", "O", "O", "O", "O", "O", "O", "O", "Ti", "Ti", "Ti", "Ti", "Ti", "Ti", "Ti", "Ti", "Ti", "Ti", "Ti", "Ti", "Ti", "Sr", "Sr", "Sr", "Pb", "Pb", "Pb", "Sr", "Sr", "Sr", "Sr", "Pb", "Pb", "Pb"], "cell": [[5.524, 0.0, 0.0], [0.0, 5.524, 0.0], [8e-06, -0.000909, 47.702879]], "positions": [[1.380285, 1.382442, 8.5e-05], [1.380288, 1.382622, 8.038934], [1.380291, 1.382802, 16.077783], [4.141561, 1.380472, 8.038726], [4.141564, 1.380652, 16.077575], [1.382442, 4.143708, 0.000122], [1.382445, 4.143888, 8.038971], [1.382448, 4.144068, 16.07782], [4.143718, 4.141738, 8.038763], [4.143721, 4.141918, 16.077612], [5.523879, -6e-06, 2.009444], [5.523882, 0.000174, 10.048293], [5.523885, 0.000354, 18.087142], [2.762171, 2.762052, 2.010572], [2.762174, 2.762232, 10.049421], [2.762177, 2.762412, 18.08827], [1.382253, 1.382103, 4.019332], [1.382256, 1.382283, 12.058181], [1.382259, 1.382463, 20.09703], [4.141986, 1.38234, 4.019534], [4.141989, 1.38252, 12.058383], [4.141992, 1.3827, 20.097232], [1.382017, 4.14184, 4.019314], [1.38202, 4.14202, 12.058163], [1.382023, 4.1422, 20.097012], [4.141751, 4.142077, 4.019516], [4.141754, 4.142257, 12.058365], [4.141757, 4.142437, 20.097214], [0.000124, 0.000186, 6.029404], [0.000127, 0.000366, 14.068253], [2.761832, 2.762128, 6.028277], [2.761835, 2.762308, 14.067126], [2.761838, 2.762488, 22.105975], [-0.0, 0.0, 0.0], [3e-06, 0.00018, 8.038849], [6e-06, 0.00036, 16.077698], [2.762003, 2.76218, 8.038849], [2.762006, 2.76236, 16.077698], [2e-06, 9e-05, 4.019424], [5e-06, 0.00027, 12.058273], [8e-06, 0.00045, 20.097122], [2.762002, 2.76209, 4.019424], [2.762005, 2.76227, 12.058273], [2.762008, 2.76245, 20.097122], [2.762002, 8.7e-05, 2.00522], [2.762005, 0.000267, 10.044069], [2.762008, 0.000447, 18.082918], [1.9e-05, 2.762016, 2.005229], [2.2e-05, 2.762196, 10.044078], [2.5e-05, 2.762376, 18.082927], [2.762002, 9.3e-05, 6.033628], [2.762005, 0.000273, 14.072477], [5.523985, 2.762164, 6.033619], [5.523988, 2.762344, 14.072468], [5.523991, 2.762524, 22.111317], [1.302084, 1.460291, 24.074022], [1.302084, 1.459859, 31.949728], [1.302084, 1.459427, 39.825434], [4.034621, 1.272989, 24.077357], [4.034621, 1.272557, 31.953063], [4.034621, 1.272125, 39.828769], [4.034613, 1.272602, 0.001596], [1.489395, 4.251785, 24.074165], [1.489395, 4.251353, 31.949871], [1.489395, 4.250921, 39.825577], [4.221932, 4.064483, 24.077501], [4.221932, 4.064051, 31.953207], [4.221932, 4.063619, 39.828913], [4.221924, 4.064096, 0.00174], [0.002331, 0.000279, 26.044688], [0.002331, -0.000153, 33.920394], [0.002331, -0.000585, 41.7961], [2.759439, 2.762279, 26.044688], [2.759439, 2.761847, 33.920394], [2.759439, 2.761415, 41.7961], [1.489395, 1.272774, 28.015211], [1.489395, 1.272342, 35.890917], [1.489395, 1.27191, 43.766623], [4.221932, 1.460075, 28.011874], [4.221932, 1.459643, 35.88758], [4.221932, 1.459211, 43.763286], [1.302084, 4.064267, 28.015354], [1.302084, 4.063835, 35.89106], [1.302084, 4.063403, 43.766766], [4.034621, 4.251569, 28.012018], [4.034621, 4.251137, 35.887724], [4.034621, 4.250705, 43.76343], [5.521685, 0.000495, 22.106835], [5.521685, 6.3e-05, 29.982541], [5.521685, -0.000369, 37.858247], [5.521685, -0.000801, 45.733953], [2.764577, 2.762063, 29.982541], [2.764577, 2.761631, 37.858247], [2.764577, 2.761199, 45.733953], [8e-06, 0.000387, 24.075761], [8e-06, -4.5e-05, 31.951467], [8e-06, -0.000477, 39.827173], [2.762008, 2.762387, 24.075761], [2.762008, 2.761955, 31.951467], [2.762008, 2.761523, 39.827173], [2.762, 2.762, -0.0], [8e-06, 0.000171, 28.013614], [8e-06, -0.000261, 35.88932], [8e-06, -0.000693, 43.765026], [2.762008, 2.762171, 28.013614], [2.762008, 2.761739, 35.88932], [2.762008, 2.761307, 43.765026], [2.762093, 0.000279, 26.044688], [2.762093, -0.000153, 33.920394], [2.762093, -0.000585, 41.7961], [0.000278, 2.762279, 26.044688], [0.000278, 2.761847, 33.920394], [0.000278, 2.761415, 41.7961], [2.761923, 0.000495, 22.106835], [2.761923, 6.3e-05, 29.982541], [2.761923, -0.000369, 37.858247], [2.761923, -0.000801, 45.733953], [5.523738, 2.762063, 29.982541], [5.523738, 2.761631, 37.858247], [5.523738, 2.761199, 45.733953]]}, "structure_after_relaxing_A": {"symbols": ["O", "O", "O", "O", "O", "O", "O", "O", "O", "O", "O", "O", "O", "O", "O", "O", "O", "O", "O", "O", "O", "O", "O", "O", "O", "O", "O", "O", "O", "O", "O", "O", "O", "Nb", "Nb", "Nb", "Nb", "Nb", "Nb", "Nb", "Nb", "Sb", "Sb", "Sb", "K", "K", "K", "K", "K", "K", "K", "K", "K", "K", "K", "O", "O", "O", "O", "O", "O", "O", "O", "O", "O", "O", "O", "O", "O", "O", "O", "O", "O", "O", "O", "O", "O", "O", "O", "O", "O", "O", "O", "O", "O", "O", "O", "O", "O", "O", "O", "O", "O", "O", "Ti", "Ti", "Ti", "Ti", "Ti", "Ti", "Ti", "Ti", "Ti", "Ti", "Ti", "Ti", "Ti", "Sr", "Sr", "Sr", "Pb", "Pb", "Pb", "Sr", "Sr", "Sr", "Sr", "Pb", "Pb", "Pb"], "cell": [[5.524, 0.0, 0.0], [0.0, 5.524, 0.0], [8e-06, -0.000909, 47.702879]], "positions": [[1.388439, 1.388823, -0.052237], [1.380288, 1.382622, 8.038934], [1.381052, 1.385243, 16.079222], [4.141561, 1.380472, 8.038726], [4.139998, 1.382156, 16.079202], [1.408907, 4.15077, -0.051572], [1.382445, 4.143888, 8.038971], [1.384108, 4.142367, 16.079253], [4.143718, 4.141738, 8.038763], [4.143111, 4.139298, 16.079273], [5.522751, -0.000128, 2.014498], [5.523882, 0.000174, 10.048293], [5.524176, 0.000361, 18.080925], [2.760971, 2.761704, 2.013902], [2.762174, 2.762232, 10.049421], [2.762011, 2.762267, 18.096957], [1.379408, 1.379875, 4.023406], [1.382256, 1.382283, 12.058181], [1.401468, 1.364364, 20.119266], [4.143415, 1.380331, 4.023533], [4.141989, 1.38252, 12.058383], [4.123687, 1.36521, 20.118622], [1.378805, 4.143479, 4.023106], [1.38202, 4.14202, 12.058163], [1.400601, 4.159456, 20.118892], [4.143174, 4.143858, 4.023242], [4.141754, 4.142257, 12.058365], [4.122809, 4.16023, 20.118843], [-0.000387, 0.000185, 6.032266], [0.000127, 0.000366, 14.068253], [2.761434, 2.761801, 6.026663], [2.761835, 2.762308, 14.067126], [2.762515, 2.762367, 22.069522], [-0.001861, 0.007689, 0.053768], [3e-06, 0.00018, 8.038849], [6e-05, 0.000309, 16.093774], [2.762003, 2.76218, 8.038849], [2.762029, 2.762291, 16.068306], [-0.000745, -0.000271, 4.043839], [5e-06, 0.00027, 12.058273], [6.8e-05, 0.000311, 20.130438], [2.761211, 2.76171, 4.009427], [2.762005, 2.76227, 12.058273], [2.762123, 2.762314, 20.091072], [2.760672, 0.001648, 1.990567], [2.762005, 0.000267, 10.044069], [2.762093, 0.000312, 18.075447], [-0.001429, 2.763768, 1.980875], [2.2e-05, 2.762196, 10.044078], [0.000114, 2.762325, 18.08845], [2.761723, 2.5e-05, 6.033886], [2.762005, 0.000273, 14.072477], [5.52367, 2.761647, 6.033608], [5.523988, 2.762344, 14.072468], [5.524184, 2.762306, 22.186172], [1.401169, 1.358196, 24.094801], [1.302084, 1.459859, 31.949728], [1.298568, 1.457929, 39.823323], [4.109055, 1.344202, 24.095305], [4.034621, 1.272557, 31.953063], [4.035058, 1.269324, 39.826058], [4.110959, 1.3663, -0.05263], [1.415225, 4.180252, 24.094521], [1.489395, 4.251353, 31.949871], [1.48647, 4.252476, 39.824618], [4.122883, 4.166394, 24.095986], [4.221932, 4.064051, 31.953207], [4.223503, 4.064407, 39.826104], [4.135389, 4.128029, -0.050569], [0.001302, 0.000146, 26.048956], [0.002331, -0.000153, 33.920394], [-0.00027, -0.001721, 41.791856], [2.760974, 2.761976, 26.037517], [2.759439, 2.761847, 33.920394], [2.759724, 2.760116, 41.785322], [1.473485, 1.288661, 28.016597], [1.489395, 1.272342, 35.890917], [1.476074, 1.279151, 43.759824], [4.205022, 1.442902, 28.010945], [4.221932, 1.459643, 35.88758], [4.211697, 1.445356, 43.75825], [1.319208, 4.081248, 28.013106], [1.302084, 4.063835, 35.89106], [1.309328, 4.072728, 43.758255], [4.050723, 4.235426, 28.014415], [4.034621, 4.251137, 35.887724], [4.046224, 4.23897, 43.757851], [5.523723, 0.000197, 22.071608], [5.522045, -7.9e-05, 29.981591], [5.521685, -0.000369, 37.858247], [5.522445, -0.006528, 45.718089], [2.764066, 2.762015, 29.979982], [2.764577, 2.761631, 37.858247], [2.761918, 2.761852, 45.722296], [0.000451, 0.00029, 24.117584], [8e-06, -4.5e-05, 31.951467], [-0.000636, 7.3e-05, 39.812845], [2.762301, 2.762294, 24.085526], [2.762008, 2.761955, 31.951467], [2.761617, 2.761349, 39.843698], [2.760042, 2.770844, 0.086003], [0.000124, 4.7e-05, 28.024675], [8e-06, -0.000261, 35.88932], [-0.001231, 0.003913, 43.731499], [2.762366, 2.76207, 28.014978], [2.762008, 2.761739, 35.88932], [2.76002, 2.763922, 43.802458], [2.762155, 0.000248, 26.047204], [2.762093, -0.000153, 33.920394], [2.761292, -0.000443, 41.792342], [0.000343, 2.762199, 26.008456], [0.000278, 2.761847, 33.920394], [-0.000829, 2.764315, 41.77739], [2.76222, 0.00029, 22.236133], [2.762092, 5.4e-05, 29.980678], [2.761923, -0.000369, 37.858247], [2.760293, 0.001188, 45.723473], [5.524071, 2.762059, 29.975681], [5.523738, 2.761631, 37.858247], [5.5207, 2.769433, 45.677979]]}}, "run_times": ["r²SCAN relaxation of a strained layer in the DFT code, 4 runs (20 atoms): 39 to 50 s each on 16 vCPUs (AMD EPYC, Intel Xeon).", "r²SCAN bands and permittivity of a strained layer in the DFT code, 2 runs (20 atoms): 72 to 137 s each on 16 vCPUs (AMD EPYC, Intel Xeon).", "r²SCAN, HSE06, dielectric-dependent hybrid and spin–orbit levels of a strained layer in the DFT code, 2 runs (20 atoms): 105 to 128 s each on 16 vCPUs (AMD EPYC).", "r²SCAN relaxation of the superlattice (120 atoms): 255 s on 16 vCPUs (Intel Xeon)."]}